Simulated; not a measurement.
{"formula": "SrAgF5", "space_group": "C2/c", "property": "a calculation that gave no result", "of": {"calculation": "the phonons' Boltzmann equation", "settings": {"functional": "r2SCAN", "temperature": 300, "grain": 100}}, "method": {"name": "the phonons' Boltzmann equation, for the crystal as relaxed in r²SCAN", "program": "dft"}, "notes": ["The remaining notes are on the crystal's structure and ground state.", "r²SCAN can choose the wrong magnetic order, or give one to a crystal that really has none."], "caution": "The crystal's structure or ground state is in some doubt; see the notes after the results.", "structure": {"cell": {"a": 9.648, "b": 6.857, "c": 8.151, "beta": 115.01}, "sites": [["Ag", "4a", 0, 0, 0], ["Sr", "4e", 0, 0.4555, 0.25], ["F", "4e", 0, 0.0664, 0.25], ["F", "8f", 0.0107, 0.3012, 0.9775], ["F", "8f", 0.2305, 0.0226, 0.6176]], "relaxed_in": "r²SCAN", "starting_structure": "a calculated one from the Alexandria database"}, "ground_state": {"method": "r²SCAN", "program": "dft", "energy_above_hull_meV_per_atom": 72, "magnetic_order": "antiferromagnetic"}, "notes_on_the_results": {"notes": ["The conductivity isn't settled, since in 3 of the 25 pairs of displaced supercells the electrons settled with other magnetic moments than the crystal's at rest.", "The remaining notes are on the crystal's structure and ground state.", "Against the structure on which the magnetic orders were first compared, the lowest one's relaxation strains the crystal by up to 1.3% and shifts atoms by up to 0.04 Å.", "Without a U, the gap in r²SCAN of a compound with moments on an open d shell can be several times too narrow."]}, "run_times": {"this_calculation": ["Drawing of randomly displaced supercells: 2 s on 4 vCPUs (AMD EPYC).", "r²SCAN single point, 54 runs (spin-polarised): from 55 s (84 atoms, 12 k-points) to 10 min (140 atoms, 12 k-points) on 16 vCPUs, summing to 2.9 h.", "Together these used 47 vCPU-hours."]}}